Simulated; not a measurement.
{"formula": "LaTe", "space_group": "Fm-3m", "property": "the thermal expansion, the Grüneisen parameter, and the volume and bulk modulus when warm", "method": {"name": "quasi-harmonic phonons, starting from the crystal as relaxed in r²SCAN+rVV10", "program": "The DFT code; the learned potential PET-MAD; the learned potential PET-OMat", "settings": {"functional": "r2SCAN", "axes": false}, "run_in": "r²SCAN+rVV10", "by_quantity": ["bulk modulus: r²SCAN+rVV10, Reuss's bound at 300 K", "Grüneisen parameter, linear thermal expansion: r²SCAN+rVV10, quasi-harmonic to first order, at 300 K", "heat capacity: r²SCAN+rVV10, quasi-harmonic to first order, at constant pressure, with the electrons' part, if any, at 300 K", "mean linear thermal expansion: r²SCAN+rVV10, quasi-harmonic to first order"], "in_general": "Phonons at a few wavevectors are calculated with the crystal pulled and pushed, after relaxing it in the chosen functional. Grüneisen's relation gives the expansion, at the volume of 0 K. Further anharmonicity and magnetic disorder are left out. For 50 simple crystals at 300 K, PBEsol and r²SCAN were typically 5–10% off measurement, and one time in ten a quarter off (Adachi, 2009; Corruccini and Gniewek, 1961; others). The DFT code gives the forces and stresses. Our own scripts take the compliance and the phonons by finite differences, and sum over the modes. Learned potentials, on structures that they relaxed, usually guide the choice of wavevectors and swelling.", "caveats": ["Learned potentials only chose its wavevectors and screened its stability.", "Here the full approximation takes each frequency as a straight line in the strain. In our test on seven cubic crystals, a fifth to a third of its rise over the first-order value came from that simplification.", "This first-order formula was chosen here over the full quasi-harmonic one because it matched measured expansions better, and this crystal may have been among those compared."]}, "caution": "Some of these results are doubtful; see the notes after them.", "values": {"mean_linear_thermal_expansion_at_300_K_by_r²SCAN+rVV10_in_10⁻⁶/K": 10.7, "mean_linear_thermal_expansion_from_300_to_1000_K_by_r²SCAN+rVV10_in_10⁻⁶/K": 11.1, "mean_Grüneisen_parameter_at_300_K_by_r²SCAN+rVV10": 1.57, "thermal_pressure_coefficient_at_300_K_by_r²SCAN+rVV10_in_MPa/K": 1.91, "Reuss_bulk_modulus_at_300_K_by_r²SCAN+rVV10_in_GPa": "57.9 (and 60.1 at 0 K without vibrations)", "heat_capacity_at_constant_pressure_at_300_K_by_r²SCAN+rVV10_in_J/(K·mol_of_atoms)": 25.2, "volume_at_300_K_with_vibrations_by_r²SCAN+rVV10_in_Å³_per_atom": "34.07 (and 33.73 without them)", "mean_linear_thermal_expansion_at_300_K_in_the_full_quasi-harmonic_approximation_by_r²SCAN+rVV10_in_10⁻⁶/K": 11.4, "share_of_the_positive_part_of_the_expansion_at_300_K_that_modes_with_a_negative_Grüneisen_parameter_cancel_by_r²SCAN+rVV10_in_%": 3}, "structure": {"cell": {"a": 6.462}, "sites": [["La", "4a", 0, 0, 0], ["Te", "4b", 0.5, 0.5, 0.5]], "relaxed_in": "r²SCAN+rVV10", "starting_structure": "a measured one from the Crystallography Open Database"}, "notes_on_the_results": {"notes": ["Thermal expansion, quasi-harmonic to first order, in the DFT code with r²SCAN+rVV10. The phonons are frozen waves at 12 special wavevectors, in supercells of up to 12 atoms, with the crystal pulled and pushed by up to 0.8%. The wavevectors were chosen by the learned potential PET-OMat, which gives 12.6 × 10⁻⁶/K for the mean coefficient, on a structure that the potential relaxed and DFT didn't. In our tests such a set typically missed a denser one's mean coefficient by 1%, and one time in ten by 4%.", "At 300 K the mean linear coefficient is 10.7 × 10⁻⁶/K. The mean coefficient is 8.7 at 100 K, 10.3 at 200 K, 10.9 at 400 K, 11.0 at 500 K, 11.2 at 700 K, 11.4 at 1000 K and 11.6 at 1300 K, and averages 11.1 from 300 to 1000 K. The modes and the stiffness are kept as at 0 K, so a real crystal's coefficient usually rises further when hot.", "At 300 K the coefficient is the mean Grüneisen parameter, 1.57, times the heat capacity, 1.22 J/(K cm³), over three times the bulk modulus, 59.5 GPa by Reuss's bound, all at the volume that zero-point motion gives at 0 K. The first two multiply to the thermal pressure coefficient, by which the pressure rises at fixed volume: 1.91 MPa/K. The full quasi-harmonic approximation, which lets the crystal soften as it swells, gives 11.4 × 10⁻⁶/K, which is no surer. Here the full approximation takes each frequency as a straight line in the strain. In our test on seven cubic crystals, a fifth to a third of its rise over the first-order value came from that simplification.", "The lowest third of the modes, at 55 cm⁻¹ on average and with 60% of their kinetic energy on La, have a Grüneisen parameter of 0.86, and add 2.0 × 10⁻⁶/K to the mean coefficient. For the middle third (105 cm⁻¹, 50% on Te) those are 1.90 and 4.2, and for the highest (141 cm⁻¹, 60% on Te) 1.97 and 4.3. In our test, a finer set of wavevectors typically moved such a parameter by under 0.1, but by up to 0.4, and a frequency by up to 6%. The electrons add 0.2 × 10⁻⁶/K to the mean coefficient. Modes with a negative Grüneisen parameter cancel 3% of what the rest adds.", "Zero-point motion changes the static crystal's volume by +0.26%, and warming to 300 K by a further +0.75%, which makes 34.07 Å³ per atom. That takes the bulk modulus from the static crystal's 60.1 GPa to 57.9. The heat capacity at 300 K is 24.9 J/(K·mol of atoms) at constant volume, and 25.2 at constant pressure. Of each, 0.5 is the electrons'.", "The calculated modes' frequencies follow, in cm⁻¹ at the volume of 0 K, with each one's Grüneisen parameter under an even pressure in brackets. At q = (1/6, 1/6, 1/6), which stands for 3.7% of the zone: 2 × 40 (1.89), 48 (1.53), 147 (1.86), 2 × 147 (1.83). At L, which stands for 1.9% of the zone: 79 (3.15), 2 × 96 (2.08), 2 × 116 (1.63), 124 (1.46). At q = (1/3, 0, 0), which stands for 3.7% of the zone: 2 × 21 (−1.02), 74 (2.27), 134 (1.73), 2 × 150 (1.90). At q = (1/2, 1/6, 1/6), which stands for 11.1% of the zone: 50 (1.03), 52 (1.06), 92 (2.40), 120 (1.57), 144 (1.94), 145 (1.92). At q = (2/3, 1/3, 1/3), which stands for 14.8% of the zone: 71 (2.17), 79 (1.67), 81 (1.70), 129 (1.96), 130 (1.89), 131 (1.81). At q = (1/2, 1/2, 1/6), which stands for 11.1% of the zone: 55 (0.77), 88 (2.57), 94 (2.20), 118 (1.62), 121 (1.53), 141 (2.02). At q = (1/3, 1/3, 0), which stands for 7.4% of the zone: 30 (−0.82), 72 (2.17), 81 (1.95), 132 (1.77), 134 (1.74), 149 (1.95). At q = (5/6, 1/6, 1/6), which stands for 11.1% of the zone: 52 (0.68), 58 (0.83), 59 (0.88), 140 (2.14), 141 (2.02), 142 (2.03). At X, which stands for 1.9% of the zone: 45 (−0.39), 2 × 47 (−0.10), 144 (2.22), 2 × 145 (2.07). At q = (2/3, 1/3, 0), which stands for 14.8% of the zone: 43 (−0.44), 72 (1.97), 79 (1.81), 130 (1.95), 131 (1.83), 146 (2.06). At q = (5/6, 1/2, 1/6), which stands for 11.1% of the zone: 56 (0.76), 59 (0.69), 90 (2.41), 119 (1.57), 141 (2.07), 141 (2.11). At q = (1, 1/3, 0), which stands for 7.4% of the zone: 47 (−0.45), 48 (−0.24), 77 (1.88), 130 (1.87), 144 (2.19), 145 (2.11). Here q is in the reciprocal axes of the conventional cell.", "In DFT the crystal is stable at the wavevectors that were calculated, near the volume that zero-point motion gives it. The electrons are smeared by 0.25 eV, which can hide an instability that comes from states near the Fermi level. The crystal is stable throughout the zone in the learned potential PET-OMat, on a structure that the potential relaxed and DFT didn't. But in the learned potential PET-MAD, which relaxes the structure in place of DFT, the crystal has an imaginary mode of 69i cm⁻¹ at rest or under a slight strain. None of the distortions that DFT tried, frozen in with nothing relaxed, lowers its energy noticeably. If it has a very soft mode after all, DFT's wavevectors miss what that adds. Left out are defects, melting and other changes of phase, and any anharmonicity beyond the modes' shift with strain."], "on_the_method": {"caveats": ["The crystal is stable throughout the zone in the learned potential PET-OMat, on a structure that the potential relaxed and DFT didn't. But in the learned potential PET-MAD, which relaxes the structure in place of DFT, the crystal has an imaginary mode of 69i cm⁻¹ at rest or under a slight strain.", "The wavevectors were chosen by the learned potential PET-OMat, which gives 12.6 × 10⁻⁶/K for the mean coefficient, on a structure that the potential relaxed and DFT didn't. In our tests such a set typically missed a denser one's mean coefficient by 1%, and one time in ten by 4%.", "For the middle third (105 cm⁻¹, 50% on Te) those are 1.90 and 4.2, and for the highest (141 cm⁻¹, 60% on Te) 1.97 and 4.3. In our test, a finer set of wavevectors typically moved such a parameter by under 0.1, but by up to 0.4, and a frequency by up to 6%."]}}, "run_times": {"this_calculation": ["The learned potential PET-MAD, relaxation, and quasi-harmonic phonons in supercells (2-atom unit cell): 18 s on 4 vCPUs (AMD EPYC).", "The learned potential PET-OMat, relaxation, and quasi-harmonic phonons in supercells (2-atom unit cell): 17 s on 4 vCPUs (AMD EPYC).", "The learned potential PET-MAD, search for soft phonons and shears in small supercells, with nothing relaxed (2-atom unit cell, 11 irreducible q-points): 15 s on 4 vCPUs (AMD EPYC).", "The learned potential PET-OMat, search for soft phonons and shears in small supercells, with nothing relaxed (2-atom unit cell, 11 irreducible q-points): 11 s on 4 vCPUs (AMD EPYC).", "r²SCAN+rVV10 single point, 19 runs: from 6 s (2 atoms, 15×15×15 k-mesh) to 23 s (6 atoms, 480 k-points) on 4 vCPUs, summing to 3.6 min.", "r²SCAN+rVV10 single point, 33 runs: from 6 s (8 atoms, 392 k-points) to 1.7 min (12 atoms, 72 k-points) on 16 vCPUs, summing to 14 min.", "Together these used 4.0 vCPU-hours."]}}